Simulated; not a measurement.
{"formula": "Sr3Pt4Ga7", "space_group": "C2/m", "property": "electric field gradients and quadrupole couplings", "method": {"name": "r²SCAN", "program": "dft", "known_error": "These runs use's own PAW data, which differ from the ground state's."}, "notes": ["The gradients are for atoms at rest. Vzz is the tensor's principal value of largest size. A coupling is the size of eQVzz/h, for the isotope's tabulated quadrupole moment Q (Stone, IAEA, INDC(NDS)-0833, 2021). A site's number counts its element's sites in the structure's order.", "Spin–orbit coupling is left out, which can move the gradients at and beside Pt. In our tests it moved some heavy elements' by next to nothing, and Bi's in Bi₂Se₃ by over half."], "caution": "Some of these results are doubtful; see the notes after them.", "values": {"sites": {"Sr1": {"Vzz_1e21_V_per_m2": 2.58, "asymmetry": 0.88, "isotope": "87Sr", "quadrupole_coupling_size_MHz": 19.1, "highest_NQR_line_MHz": 2.97}, "Sr2": {"Vzz_1e21_V_per_m2": 3.9, "asymmetry": 0.32, "isotope": "87Sr", "quadrupole_coupling_size_MHz": 28.7, "highest_NQR_line_MHz": 4.75}, "Pt1": {"Vzz_1e21_V_per_m2": 28.5, "asymmetry": 0.43, "Vzz_axis": "at 78° to its shortest bond (to Ga)"}, "Pt2": {"Vzz_1e21_V_per_m2": -15.7, "asymmetry": 0.43, "Vzz_axis": "at 29° to its shortest bond (to Ga)"}, "Ga1": {"Vzz_1e21_V_per_m2": -4.76, "asymmetry": 0.24, "isotope": "69Ga", "quadrupole_coupling_size_MHz": 19.7, "highest_NQR_line_MHz": 9.92}, "Ga2": {"Vzz_1e21_V_per_m2": 7.24, "asymmetry": 0.11, "isotope": "69Ga", "quadrupole_coupling_size_MHz": 29.9, "highest_NQR_line_MHz": 15.0}, "Ga3": {"Vzz_1e21_V_per_m2": 6.95, "asymmetry": 0.05, "isotope": "69Ga", "quadrupole_coupling_size_MHz": 28.7, "highest_NQR_line_MHz": 14.4}, "Ga4": {"Vzz_1e21_V_per_m2": -6.56, "asymmetry": 0.8, "isotope": "69Ga", "quadrupole_coupling_size_MHz": 27.1, "highest_NQR_line_MHz": 14.9}}}, "structure": {"cell": {"a": 16.149, "b": 4.377, "c": 9.442, "beta": 123.84}, "sites": [["Sr", "2a", 0, 0, 0], ["Sr", "4i", 0.3062, 0, 0.3], ["Pt", "4i", 0.1216, 0, 0.848], ["Pt", "4i", 0.3436, 0, 0.7097], ["Ga", "2c", 0, 0, 0.5], ["Ga", "4i", 0.1564, 0, 0.4289], ["Ga", "4i", 0.3228, 0, 0.9712], ["Ga", "4i", 0.4987, 0, 0.2896]], "relaxed_in": "r²SCAN", "starting_structure": "a calculated one from the Alexandria database"}, "ground_state": {"method": "r²SCAN", "program": "dft", "energy_above_hull_meV_per_atom": 84, "magnetic_order": "none"}, "notes_on_the_results": {"notes": ["By Löwdin's projections in the DFT code, Pt1's d orbitals hold 9.05 electrons, and dxy + dx²−y² − (dxz + dyz)/2 − dz² is −0.10, with z along the axis of Vzz; Pt2's d orbitals hold 9.02 electrons, and dxy + dx²−y² − (dxz + dyz)/2 − dz² is +0.05, with z along the axis of Vzz. These counts move charge from anions to cations, so they compare only between sites with like neighbours, and to about 0.03 electron. A positive imbalance makes Vzz more positive, but uneven p orbitals, which aren't counted, often outweigh it.", "The gradient at Pt1 and Pt2 is what is left of large parts that cancel.", "At Sr1, Sr2, Ga1, Ga2, Ga3 and Ga4, a coarser mesh of k-points may change the gradient by up to a quarter, or by 0.04 × 10²¹ V/m² where it is small.", "We haven't compared a gradient at Pt1 and Pt2 with measurement, so the known error doesn't cover it.", "Where the asymmetry is near 1, Vzz's sign and axis say little."]}, "run_times": {"this_property": ["r²SCAN single point with electric field gradients (14 atoms, 675 k-points): 27 s on 16 vCPUs (Intel Xeon).", "r²SCAN single point with electric field gradients on a coarser k-mesh as a check (14 atoms, 324 k-points): 78 s on 4 vCPUs (Intel Xeon).", "r²SCAN single point (14 atoms, 324 k-points): 14 s on 16 vCPUs (AMD EPYC).", "Together these used 16 vCPU-minutes."]}}